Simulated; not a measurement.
{"property": "hyperfine couplings of a paramagnetic defect, as ESR and ENDOR would see them", "host": "bixbyite Y₂O₃", "formula": "Y2O3", "defect": "Ge on a site of Y next to a vacancy of Y", "symbol": "Ge_Y–v_Y", "charge": -1, "spin_S": "1/2", "lies_on": "site 1 of Y's 2 kinds (6 O at a mean 2.28 Å in the crystal) and site 2 of Y's 2 kinds (6 O at a mean 2.28 Å in the crystal)", "method": "Every coupling is calculated by DFT, and not measured, in the plane-wave PAW program VASP 6.6.1 (a patched build), with the tensors as in Szász, Hornos, Marsman and Gali (Phys. Rev. B 88, 075202). Each is under its method's name: the screened hybrid HSE06; DD-PBE0, an unscreened hybrid with a share of 1/ε∞ = 0.267 of exact exchange (with ε∞ from r²SCAN in our DFT code); the meta-GGA r²SCAN; or the GGA PBEsol. With less exact exchange a trapped carrier tends to spread further. The cell has 160 sites, on r²SCAN's lattice from our DFT code, with the Γ point alone, a cutoff of 400 eV and the PAW files Ge_d_GW, O and Y_sv. The starting structure and the spin came from an earlier search over sites, shapes and spins, in r²SCAN and HSE06 in our DFT code. HSE06 relaxed it at that spin, aiming at forces under 0.05 eV/Å. Each method was then made self-consistent at that one structure and spin, from HSE06's orbitals. The contact term includes VASP's perturbative term for the core's polarisation at O, which VASP finds with a GGA's potential in every method. It leaves out the frozen core's polarisation at Ge and Y. The calculation is scalar-relativistic, with no spin–orbit coupling, and so has no g shift and no orbital term. It has no vibrations either. Nuclear spins, moments and abundances are from EasySpin's table, after Stone (IAEA INDC(NDS)-0658 and 0650).", "lab_check": "For nuclei other than transition-metal guests' own, the method passed its check against 73 measured couplings of 45 centres: HSE06's median error in a coupling's size was 7%, with 65 within 30%. DD-PBE0's was 7%, r²SCAN's 10% and PBEsol's 19%. HSE06's median error in 16 measured quadrupole couplings' sizes was 8%, and 58 of 71 centres had the point group of their source's model. Signs weren't checked, and many of the measured values were read from abstracts or from others' tables. Another 8 measured centres have no finished calculation.", "known_error": "In tests in HSE06 on a few centres, the largest coupling of the atom with the most spin changed by up to 7% in a cell twice as large (5 centres, in SiC, AlN, Si₃N₄ and HfO₂), by up to 3% with a higher cutoff and finer grids (9 centres), and by under 1% when relaxed further (10). In the first two of those tests, weaker couplings changed by up to 11% and 6%. All of those were at the Γ point. For five more centres in smaller cells of InGaZnO₄, In₂O₃ and ZnO, three of them at a mean-value point, the higher cutoff and finer grids changed none by over 4%. In narrower gaps the spin reaches further, and the errors are larger: for Se⁺ in Si, in PBEsol, 512 sites on a mesh changed the nearest Si's coupling by about 20%, and a weaker one by over a factor of two. Each PAW file was tested on a few small radicals or free ions, against all-electron X2C in PySCF in the same functional, with the coupling's operator by our own code. Each isotope below has VASP's error in a for the worst test with s-like spin, and for the worst with pure p or d spin, whose a comes from polarisation alone, where there was such a test. Those errors are percentages of the all-electron HSE06 value, and a positive one lies on the side away from zero. With p or d spin, much of r²SCAN's and PBEsol's difference from HSE06 in a is this error in the core's treatment, so b and the atoms' spins compare the functionals more fairly. The field gradients weren't tested in that way. Quadrupole couplings of B, Zn, Ga, Ge and In may be somewhat off. Searching 61 defects again, with three times the random moves, found a lower state at 7 of their 183 stable charges (4%).", "definitions": "Couplings are for H = S·A·I, with the state's whole spin S, and include the sign of the isotope's magnetic moment. The isotropic part a is the contact term. The axial part b is half of the dipolar principal value of largest size, so an axial tensor has a + 2b along its axis and a − b across it. At g = 2, 28.0 MHz splits a line by 1 mT. Vzz is the electric field gradient's principal value of largest size, and η is |Vxx − Vyy|/|Vzz|. In the methods other than HSE06, b and Vzz are from the principal values whose axes lie nearest to HSE06's. An atom's spin is the net spin, in electrons, of all the space that is nearer to it than to any other atom, so a vacancy's is shared among its neighbours. The parts by angular momentum are those within its PAW sphere, which misses much of a diffuse orbital and can take in some of a neighbour's. Places are in Å from the defect's middle. They and the axes are in the Cartesian frame of the primitive cell below. A small v is a vacancy.", "notes": ["In the search this charge was never the lowest, at any Fermi level in the gap, so it would be seen only out of equilibrium, as after light or irradiation."], "structure_in_HSE06": {"in_words": "One Ge lies 0.37 Å from a 6-fold site of Y, with 4 O at 1.76 to 1.81 Å. A 6-fold site of Y is empty, 3.77 Å from the Ge.", "atoms_as_element_x_y_z_spin": ["Ge 1.33 0.03 -1.33 0.00", "O 0.66 1.28 -0.28 0.00", "O 2.49 0.89 -2.43 0.00", "O 0.42 -1.11 -2.40 0.06", "O 2.42 -0.96 -0.28 0.02", "O -0.32 -1.81 0.09 0.90", "O -2.84 1.23 -0.40 0.00", "O -2.59 1.69 2.87 0.00", "O -3.05 -1.58 2.62 0.00", "O 0.23 -1.34 3.11 0.01", "O -0.44 1.69 -2.85 0.00"]}, "spin_on_all_atoms_by_element": {"HSE06": {"Ge": 0.0, "O": 1.02, "Y": -0.02}, "DD-PBE0": {"Ge": 0.0, "O": 1.02, "Y": -0.02}, "r²SCAN": {"Ge": 0.0, "O": 1.03, "Y": -0.02}, "PBEsol": {"Ge": 0.0, "O": 1.02, "Y": -0.02}}, "isotopes": {"⁷³Ge": {"I": "9/2", "γ/2π_MHz/T": -1.49, "Q_barn": -0.19, "natural_abundance_percent": 7.73, "tests_on_radicals": {"with s-like spin": {"all_electron_a_in_HSE06_MHz": -209, "VASP's_error_percent": {"HSE06": -3, "r²SCAN": -4, "PBEsol": 0}}, "with pure p spin": {"all_electron_a_in_HSE06_MHz": -60.2, "VASP's_error_percent": {"HSE06": -12, "r²SCAN": -18, "PBEsol": 1}}, "VASP's_error_in_b_in_HSE06_percent": -1}}, "¹⁷O": {"I": "5/2", "γ/2π_MHz/T": -5.774, "Q_barn": -0.0256, "natural_abundance_percent": 0.038, "tests_on_radicals": {"with s-like spin": {"all_electron_a_in_HSE06_MHz": -275, "VASP's_error_percent": {"HSE06": 3, "r²SCAN": 15, "PBEsol": 6}}, "with pure p spin": {"all_electron_a_in_HSE06_MHz": -58.8, "VASP's_error_percent": {"HSE06": 5, "r²SCAN": 69, "PBEsol": 19}}, "VASP's_error_in_b_in_HSE06_percent": 2}}, "⁸⁹Y": {"I": "1/2", "γ/2π_MHz/T": -2.095, "natural_abundance_percent": 100.0, "tests_on_radicals": {"with pure d spin": "none", "with s-like spin": {"all_electron_a_in_HSE06_MHz": -782, "VASP's_error_percent": {"HSE06": 3, "r²SCAN": 4, "PBEsol": 3}}, "VASP's_error_in_b_in_HSE06_percent": 8}}}, "about_the_shells": "No symmetry was imposed on the runs. The approximate point group has those of the crystal's operations that keep the nearby atoms within 0.07 Å (0.2 Å in a flexible network, if its bonds match), and the main spins and their couplings within 15%, in HSE06 or on a mesh if one was run. Spins and tensors are averaged over it, since the supercell and its k-point often have less symmetry than the defect. Where they split like nuclei by more than that, the group found is too low. A shell is the nuclei of one element that lie about as far from the defect's middle and whose principal values match within about 5% of the largest, by symmetry or by chance. Its values are their mean, and its place, neighbours and axis are those of one of them. Only the defect's own atoms, those with the most spin and the most strongly coupled are given, and none that lies nearly as close to the defect's image in the next cell. The values are for one frozen structure, whose spin can be gathered on fewer atoms than ESR finds. A real centre that hops or tunnels between like distortions shows their average, and one on another of the host's sites may differ.", "approximate_point_group": "C1", "shells": [{"nucleus": "⁷³Ge", "count": 1, "role": "the defect's own", "place_Å": "1.33 0.03 -1.33", "from_the_nearest_atom_with_the_most_spin_Å": 2.85, "neighbours": "4 O at 1.76 to 1.81 Å", "spin_on_each_atom": {"HSE06": -0.004, "DD-PBE0": -0.004, "r²SCAN": -0.004, "PBEsol": -0.004}, "spin_in_its_sphere_in_HSE06": {"s": -0.001, "p": -0.003, "d": -0.001}, "isotropic_a_MHz": {"HSE06": 1.74, "DD-PBE0": 1.73, "r²SCAN": 1.9, "PBEsol": 2.59}, "axial_b_MHz": {"HSE06": 0.07, "DD-PBE0": 0.07, "r²SCAN": 0.08, "PBEsol": 0.07}, "principal_values_in_HSE06_MHz": [1.88, 1.7, 1.64], "axis_of_b_in_HSE06": "0.80 0.59 0.12", "quadrupole_coupling_eQVzz/h_MHz": {"HSE06": 31.4, "DD-PBE0": 31.7, "r²SCAN": 29.1, "PBEsol": 28.0}, "η_in_HSE06": 0.05}, {"nucleus": "¹⁷O", "count": 1, "role": "the one with the most spin in HSE06", "place_Å": "-0.32 -1.81 0.09", "neighbours": "2 Y at 2.21 to 2.22 Å", "spin_on_each_atom": {"HSE06": 0.9, "DD-PBE0": 0.906, "r²SCAN": 0.851, "PBEsol": 0.736}, "spin_in_its_sphere_in_HSE06": {"s": 0.011, "p": 0.702}, "isotropic_a_MHz": {"HSE06": -36.8, "DD-PBE0": -38.0, "r²SCAN": -87.8, "PBEsol": -22.0}, "core's_part_of_a_in_HSE06_MHz": 110, "axial_b_MHz": {"HSE06": -129, "DD-PBE0": -129, "r²SCAN": -123, "PBEsol": -105}, "principal_values_in_HSE06_MHz": [-294, 93.2, 90.4], "axis_of_b_in_HSE06": "-0.63 -0.35 0.69", "quadrupole_coupling_eQVzz/h_MHz": {"HSE06": -16.2, "DD-PBE0": -16.3, "r²SCAN": -15.3, "PBEsol": -12.9}, "η_in_HSE06": 0.03}, {"nucleus": "¹⁷O", "count": 1, "place_Å": "0.41 -1.11 -2.40", "from_the_nearest_atom_with_the_most_spin_Å": 2.68, "neighbours": "1 Ge at 1.81 Å and 3 Y at 2.49 to 2.67 Å", "spin_on_each_atom": {"HSE06": 0.058, "DD-PBE0": 0.055, "r²SCAN": 0.076, "PBEsol": 0.108}, "spin_in_its_sphere_in_HSE06": {"s": 0.002, "p": 0.052}, "isotropic_a_MHz": {"HSE06": -11.2, "DD-PBE0": -11.3, "r²SCAN": -14.8, "PBEsol": -8.74}, "core's_part_of_a_in_HSE06_MHz": 8.75, "axial_b_MHz": {"HSE06": -10.6, "DD-PBE0": -10.2, "r²SCAN": -13.3, "PBEsol": -17.1}, "principal_values_in_HSE06_MHz": [-32.4, -0.73, -0.46], "axis_of_b_in_HSE06": "-0.25 -0.31 0.92", "quadrupole_coupling_eQVzz/h_MHz": {"HSE06": -6.51, "DD-PBE0": -6.55, "r²SCAN": -6.17, "PBEsol": -5.69}, "η_in_HSE06": 0.11}, {"nucleus": "¹⁷O", "count": 1, "place_Å": "-2.38 -3.82 -0.06", "from_the_nearest_atom_with_the_most_spin_Å": 2.89, "neighbours": "4 Y at 2.20 to 2.33 Å", "spin_on_each_atom": {"HSE06": 0.025, "DD-PBE0": 0.024, "r²SCAN": 0.035, "PBEsol": 0.051}, "spin_in_its_sphere_in_HSE06": {"s": 0.001, "p": 0.024}, "isotropic_a_MHz": {"HSE06": -6.79, "DD-PBE0": -6.77, "r²SCAN": -9.0, "PBEsol": -6.15}, "core's_part_of_a_in_HSE06_MHz": 3.81, "axial_b_MHz": {"HSE06": -4.77, "DD-PBE0": -4.59, "r²SCAN": -6.45, "PBEsol": -8.29}, "principal_values_in_HSE06_MHz": [-16.3, -2.06, -1.98], "axis_of_b_in_HSE06": "0.64 0.72 0.26", "quadrupole_coupling_eQVzz/h_MHz": {"HSE06": 0.71, "DD-PBE0": 0.71, "r²SCAN": 0.86, "PBEsol": 0.89}, "η_in_HSE06": 0.59}, {"nucleus": "¹⁷O", "count": 1, "place_Å": "2.42 -0.96 -0.28", "from_the_nearest_atom_with_the_most_spin_Å": 2.89, "neighbours": "1 Ge at 1.81 Å and 3 Y at 2.42 to 2.50 Å", "spin_on_each_atom": {"HSE06": 0.017, "DD-PBE0": 0.016, "r²SCAN": 0.021, "PBEsol": 0.026}, "spin_in_its_sphere_in_HSE06": {"p": 0.016}, "isotropic_a_MHz": {"HSE06": -2.12, "DD-PBE0": -2.2, "r²SCAN": -2.66, "PBEsol": -0.65}, "core's_part_of_a_in_HSE06_MHz": 2.6, "axial_b_MHz": {"HSE06": -3.56, "DD-PBE0": -3.48, "r²SCAN": -4.21, "PBEsol": -4.65}, "principal_values_in_HSE06_MHz": [-9.24, 1.57, 1.3], "axis_of_b_in_HSE06": "0.91 0.37 -0.16", "quadrupole_coupling_eQVzz/h_MHz": {"HSE06": -5.12, "DD-PBE0": -5.12, "r²SCAN": -4.92, "PBEsol": -4.86}, "η_in_HSE06": 0.04}, {"nucleus": "⁸⁹Y", "count": 1, "place_Å": "-1.37 -2.68 -1.65", "from_the_nearest_atom_with_the_most_spin_Å": 2.21, "neighbours": "6 O at 2.20 to 2.49 Å", "spin_on_each_atom": {"HSE06": -0.011, "DD-PBE0": -0.011, "r²SCAN": -0.013, "PBEsol": -0.012}, "spin_in_its_sphere_in_HSE06": {"s": -0.002, "p": -0.007, "d": -0.013, "f": 0.001}, "isotropic_a_MHz": {"HSE06": 8.65, "DD-PBE0": 8.72, "r²SCAN": 8.9, "PBEsol": 7.69}, "axial_b_MHz": {"HSE06": -0.11, "DD-PBE0": -0.11, "r²SCAN": -0.12, "PBEsol": -0.14}, "principal_values_in_HSE06_MHz": [8.81, 8.7, 8.44], "axis_of_b_in_HSE06": "0.93 -0.33 0.14"}, {"nucleus": "⁸⁹Y", "count": 1, "place_Å": "1.32 -2.35 1.49", "from_the_nearest_atom_with_the_most_spin_Å": 2.22, "neighbours": "6 O at 2.20 to 2.50 Å", "spin_on_each_atom": {"HSE06": -0.007, "DD-PBE0": -0.007, "r²SCAN": -0.009, "PBEsol": -0.009}, "spin_in_its_sphere_in_HSE06": {"s": -0.002, "p": -0.005, "d": -0.009, "f": 0.002}, "isotropic_a_MHz": {"HSE06": 8.38, "DD-PBE0": 8.44, "r²SCAN": 8.68, "PBEsol": 7.51}, "axial_b_MHz": {"HSE06": -0.24, "DD-PBE0": -0.26, "r²SCAN": -0.2, "PBEsol": -0.13}, "principal_values_in_HSE06_MHz": [8.74, 8.5, 7.89], "axis_of_b_in_HSE06": "0.85 0.23 -0.48"}, {"nucleus": "⁸⁹Y", "count": 1, "place_Å": "-3.65 -5.33 -1.32", "from_the_nearest_atom_with_the_most_spin_Å": 5.05, "neighbours": "6 O at 2.24 to 2.33 Å", "spin_on_each_atom": {"HSE06": 0.001, "DD-PBE0": 0.001, "r²SCAN": 0.001, "PBEsol": 0.002}, "spin_in_its_sphere_in_HSE06": {"p": 0.001, "d": 0.001}, "isotropic_a_MHz": {"HSE06": -0.59, "DD-PBE0": -0.61, "r²SCAN": -0.8, "PBEsol": -0.3}, "axial_b_MHz": {"HSE06": -0.28, "DD-PBE0": -0.27, "r²SCAN": -0.42, "PBEsol": -0.6}, "principal_values_in_HSE06_MHz": [-1.16, -0.31, -0.31], "axis_of_b_in_HSE06": "0.58 0.62 0.52"}], "agreement_between_methods": {"about": "Each is against HSE06. The overlap is 1 − Σ|s − s′|/Σ(|s| + |s′|) over all atoms, and is 1 where their spins are the same. The counts and the mean are over the shells above that have a principal value of 5 MHz or more in HSE06, and the mean is of the changes' sizes, in the principal value whose axis lies nearest to that of HSE06's largest. DD-PBE0 has nearly HSE06's share of exact exchange in this host, so their agreement is little test.", "DD-PBE0": {"overlap_of_the_atoms'_spins": 0.99, "shells_with_the_same_sign_of_a": "6 of 6", "same_strongest_shell": true, "mean_change_in_the_largest_principal_value_percent": 1}, "r²SCAN": {"overlap_of_the_atoms'_spins": 0.95, "shells_with_the_same_sign_of_a": "6 of 6", "same_strongest_shell": true, "mean_change_in_the_largest_principal_value_percent": 17}, "PBEsol": {"overlap_of_the_atoms'_spins": 0.84, "shells_with_the_same_sign_of_a": "6 of 6", "same_strongest_shell": true, "mean_change_in_the_largest_principal_value_percent": 21}}, "host_crystal": {"space_group": "Ia-3", "primitive_cell_Å": ["5.3045 5.3045 5.3045", "5.3045 -5.3045 -5.3045", "-5.3045 5.3045 -5.3045"], "supercell_matrix": [[-1, 1, 0], [0, -1, 1], [1, 2, 1]], "nearest_image_Å": 15}, "run_times": ["a rough start in PBEsol or PBEsol+U, an HSE06 relaxation, and the couplings in HSE06 and then in the three other methods, in VASP (159 atoms): 6,100 s on 32 vCPUs (AMD EPYC)."]}